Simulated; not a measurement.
{"formula": "FeRu3O6", "space_group": "Cmmm", "property": "Bader charges", "method": {"name": "r²SCAN+U (U = 2.5 eV on Fe), with Bader's analysis of the density", "program": "our DFT code", "known_error": "In our tests on over 100 crystals, our DFT code's and VASP's mean charges of an element differed by 0.01 e in the median, and by about 0.3 e at most, in perchlorates, where our DFT code's match a calculation with all the electrons."}, "notes": ["Sites are numbered by element in the order of the structure's list, and are given only where an element's atoms differ by 0.05 e or more.", "A Bader charge is not an oxidation state: in a salt it's usually smaller, and in an alloy it also counts how the atoms share the space.", "Our own script averages the atoms' charges, and gives any maximum of the density on a bond between two like atoms of a non-metal or metalloid to those atoms.", "Electrons between the atoms, as in an electride, count as an atom's unless the density has a maximum there.", "The remaining notes are on the crystal's structure and ground state.", "r²SCAN+U can choose the wrong magnetic order, or give one to a crystal that really has none."], "caution": "The crystal's structure or ground state is in some doubt; see the notes after the results.", "structure": {"cell": {"a": 7.157, "b": 10.336, "c": 2.989}, "sites": [["Fe", "2a", 0, 0, 0], ["Ru", "2b", 0.5, 0, 0], ["Ru", "4f", 0.25, 0.25, 0.5], ["O", "4j", 0, 0.1496, 0.5], ["O", "8p", 0.1896, 0.3681, 0]], "relaxed_in": "r²SCAN+U (U = 2.5 eV on Fe)", "starting_structure": "a calculated one from the Alexandria database"}, "values": {"mean_charges_e": {"Fe": 1.49, "Ru": 1.62, "O": -1.06}, "charges_of_unlike_sites_e": {"Ru1": 1.29, "Ru2": 1.79, "O1": -1.13, "O2": -1.02}, "mean_basin_volumes_Å3": {"Fe": 10.6, "Ru": 12.2, "O": 10.6}}, "ground_state": {"method": "r²SCAN+U", "program": "our DFT code", "energy_above_hull_meV_per_atom": 162, "magnetic_order": "ferrimagnetic"}, "notes_on_the_results": {"notes": ["The remaining notes are on the crystal's structure and ground state.", "The crystal comes out as a metal with its U, which suits insulators: a U favours moments, and an order of charges or orbitals that would open a gap can be missed.", "The ground state leaves out spin–orbit coupling, which is strong on Ru, and can change or remove the moments, and with them the order and any gap."]}, "run_times": {"this_property": ["Our DFT code, r²SCAN+U single point with Bader charges (10 atoms, 832 k-points, spin-polarised): 54 s on 16 vCPUs (Intel Xeon)."]}}